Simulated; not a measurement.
{"material": "amorphous SiO₂/largely crystalline HfO₂ with an oxide layer of 75% Li and 25% Ba", "family": "dipole layers between amorphous silica and largely crystalline hafnia", "design": {"dopant": "Li", "codopant": "Ba", "share": 25}, "added_cations_1e14_per_cm2": {"Ba": 1.81, "Li": 5.44}, "method": "Learned potentials made this structure. NEP89 quenched the two films, and PET-MAD relaxed them, and then, with every mass set to 25 u, melted the middle of the stack at 5000 K, held it at 3200 K for 4.5 ps, cooled it to 1400 K in 9 ps and then to 100 K, and relaxed it. r²SCAN at 500 eV (PAW, Γ point, dipole correction) then relaxed it for up to 12 steps, towards 0.12 eV/Å. Atoms tagged 0 stayed where the potentials put them, and those tagged 2 moved as one body. The undoped stacks' and crystalline oxides' values were calculated beforehand in the DFT code, with the same PAW files. A threshold shift is the vacuum step of a blank, which is the same stack with a layer of HfO₂, less this stack's.", "check_against_measurements": "This method missed its check: for six elements, differences between mean shifts were 0.32 V off, where 0.25 was allowed and predicting no change gives 0.44. That supports a large change's direction, and not its size. The other quantities are unchecked. No measured shift was compared for Ba. No measured shift was compared for Li.", "limits": "There is no silicon channel, gate metal or fixed charge, and the layer was put at the interface by hand. The potentials have no explicit long-range electrostatics. PET-MAD's energies favour large dipoles more than r²SCAN's do, so it probably exaggerates differences between layers. The slab's free faces can set its gap. The melt's height is fixed by an assumed volume for each oxide, which the added thickness mostly repeats.", "note": "This is one small glass. Its step scatters from glass to glass by 0.6 to 1.2 V, depending on the layer, so only the mean of many is a prediction. A state's shares are as the DFT code divides it among the atoms, and another division would give other shares.", "zero_of_the_shifts": "The blank only adds HfO₂ to HfO₂, which should shift nothing, yet its vacuum step lies 0.26 ± 0.05 V from that of the stack with no layer, for an unknown cause. So the zero of these shifts is unsure by about that much, and those from the blank were mostly more negative than the measured ones.", "threshold_shift_of_all_cells_V": {"mean": -1.077, "standard_error": 0.077, "cells": 126, "mean_from_the_stack_with_no_layer": -0.805}, "r2SCAN": {"vacuum_step_hafnia_less_silica_eV": -0.073, "slab_gap_eV": 4.173, "highest_filled_state_shares": {"O": 0.95, "Si": 0.0, "Hf": 0.05, "Ba": 0.0, "Li": 0.0}, "lowest_empty_state_shares": {"O": 0.64, "Si": 0.32, "Hf": 0.01, "Ba": 0.01, "Li": 0.03}, "threshold_shift_V": -1.535, "largest_force_left_eV_per_angstrom": 0.103, "dopants": {"Ba": {"effective_coordination_number": 6.77, "oxygen_bond_angstrom": 2.711, "share_of_its_oxygens_on_Si": 0.71, "share_of_its_oxygens_on_Hf": 0.36}, "Li": {"effective_coordination_number": 2.9, "oxygen_bond_angstrom": 1.916, "share_of_its_oxygens_on_Si": 0.71, "share_of_its_oxygens_on_Hf": 0.41}}, "Si_O_Si_bridges": 43, "oxygens_on_one_Si": 10, "O_O_bonds": 0}, "structure_from_the_learned_potentials": {"cell_angstrom": [10.5, 10.5, 28.0], "elements": "O O O Si O Si O Si O O O Si Si O Si O Si O O Si O O O Si Si O O O Si Si O Si O Si O Si O Si O Si O O Si O Si O O O O Si O O O O O O O O O O Si O Si O Si O O O O O Si O Hf Hf O Hf O O O O O O Hf O Hf Hf O Hf O Hf O O O O O Hf Hf Hf O O Hf O Hf O O O O Hf Hf O O O Hf O O O Hf O O Hf O O O Hf O O O O O O Hf O Hf O O O Hf O O Hf O O Hf O Ba Li Li O O Li O O Li Li Li O Ba", "tags": "1110100110100011111010010000001110010101011001001011010100111100100011102221121221221211112211121112121211212121221211222122212121112122121212211111111111111", "positions_angstrom": [[2.51, 5.891, 9.955], [9.534, 3.027, 15.445], [4.709, 0.154, 9.856], [3.048, 6.274, 8.486], [5.904, 5.968, 9.995], [3.704, 4.766, 6.021], [3.866, 1.414, 7.531], [5.453, 9.559, 10.79], [3.046, 1.222, 12.4], [5.513, 8.206, 5.406], [4.183, 4.319, 14.341], [8.765, 9.824, 6.339], [5.03, 0.634, 8.348], [2.208, 0.648, 5.582], [2.196, 10.482, 11.974], [4.586, 8.59, 11.743], [5.663, 7.196, 9.057], [6.322, 10.409, 11.888], [8.368, 1.655, 9.901], [8.962, 6.721, 6.53], [4.61, 8.349, 18.125], [8.94, 5.704, 7.81], [10.147, 10.12, 5.494], [6.182, 8.542, 15.194], [7.987, 1.631, 8.325], [7.657, 6.452, 5.559], [0.04, 3.918, 8.967], [5.44, 9.821, 7.456], [5.764, 9.775, 5.849], [8.961, 4.293, 8.606], [2.514, 9.178, 13.007], [10.182, 9.31, 11.539], [0.754, 1.393, 9.296], [3.611, 1.467, 5.931], [2.461, 5.691, 5.418], [3.936, 8.422, 13.241], [8.666, 0.412, 7.528], [8.407, 2.913, 10.966], [1.766, 6.825, 7.664], [0.985, 10.285, 9.201], [6.324, 6.992, 7.603], [8.217, 4.319, 10.042], [2.428, 4.778, 11.148], [6.371, 1.542, 8.398], [6.106, 6.777, 5.998], [8.656, 9.55, 11.991], [8.414, 3.063, 7.676], [5.112, 5.533, 5.595], [2.171, 9.967, 10.345], [1.471, 6.856, 6.056], [6.297, 8.548, 9.836], [10.24, 9.475, 9.902], [4.819, 0.511, 5.254], [1.419, 5.487, 12.149], [8.879, 8.308, 6.935], [3.889, 4.592, 11.823], [3.632, 4.993, 7.641], [3.628, 3.132, 5.608], [0.556, 10.485, 12.276], [10.014, 2.857, 11.317], [7.49, 10.003, 12.985], [3.653, 6.831, 13.42], [1.202, 9.896, 6.001], [1.726, 8.403, 5.521], [4.476, 5.395, 13.204], [1.096, 9.805, 7.605], [4.09, 7.516, 8.684], [7.354, 10.024, 5.522], [6.003, 5.646, 12.853], [1.996, 3.338, 10.581], [0.564, 2.82, 10.05], [10.402, 6.494, 5.788], [4.127, 9.336, 22.312], [9.383, 9.331, 22.324], [5.273, 0.583, 22.746], [3.156, 9.504, 18.609], [1.58, 4.056, 19.197], [0.347, 2.331, 20.927], [4.797, 9.105, 14.444], [5.599, 5.835, 20.927], [5.269, 4.085, 22.741], [1.015, 4.854, 15.048], [4.123, 5.832, 22.311], [8.129, 2.331, 20.741], [7.639, 2.333, 18.475], [1.464, 0.583, 21.209], [7.005, 4.115, 19.151], [0.835, 7.517, 16.995], [7.586, 5.865, 17.179], [8.642, 5.369, 18.684], [0.35, 9.332, 20.929], [8.124, 5.834, 20.74], [10.177, 0.118, 15.471], [1.867, 9.358, 17.007], [1.46, 0.518, 19.116], [1.459, 7.582, 21.205], [5.792, 6.829, 17.645], [2.553, 2.279, 18.472], [6.9, 9.238, 16.504], [2.833, 0.588, 22.685], [0.342, 6.193, 13.754], [0.026, 7.577, 22.739], [2.746, 5.63, 18.512], [5.269, 7.583, 22.742], [7.106, 7.629, 19.051], [5.81, 7.036, 15.611], [8.087, 0.583, 22.702], [7.842, 9.417, 18.381], [4.124, 2.332, 22.314], [10.415, 5.779, 17.617], [2.872, 5.829, 20.722], [7.209, 8.684, 13.891], [1.46, 4.081, 21.207], [2.878, 9.344, 20.724], [2.506, 6.524, 16.74], [5.604, 9.336, 20.932], [0.305, 0.1, 17.384], [4.66, 5.414, 18.288], [2.83, 4.084, 22.68], [9.381, 2.328, 22.324], [0.344, 5.83, 20.924], [8.884, 0.774, 17.662], [8.084, 7.583, 22.697], [6.715, 4.083, 21.223], [0.026, 4.08, 22.742], [9.747, 8.818, 17.91], [2.877, 2.33, 20.723], [7.236, 3.026, 12.006], [2.83, 7.585, 22.674], [9.04, 5.727, 13.541], [8.593, 1.36, 15.588], [1.043, 1.971, 17.117], [9.378, 5.829, 22.323], [7.606, 0.825, 13.87], [8.083, 4.082, 22.697], [8.133, 9.34, 20.741], [0.428, 3.889, 16.694], [0.03, 0.58, 22.744], [1.812, 7.544, 19.036], [6.719, 0.584, 21.226], [9.314, 3.542, 18.167], [5.603, 2.333, 20.933], [6.714, 7.584, 21.224], [3.879, 0.832, 18.238], [7.902, 6.74, 11.566], [1.638, 7.243, 11.172], [5.87, 4.541, 11.143], [0.081, 7.826, 11.994], [7.086, 2.321, 16.582], [3.262, 2.818, 13.349], [0.419, 7.726, 15.05], [2.634, 3.87, 17.118], [6.182, 1.71, 12.613], [2.96, 4.971, 15.624], [0.743, 9.485, 14.377], [6.85, 0.528, 19.118], [7.198, 4.592, 14.926]]}, "structure_after_r2SCAN": {"cell_angstrom": [10.5, 10.5, 28.0], "elements": "O O O Si O Si O Si O O O Si Si O Si O Si O O Si O O O Si Si O O O Si Si O Si O Si O Si O Si O Si O O Si O Si O O O O Si O O O O O O O O O O Si O Si O Si O O O O O Si O Hf Hf O Hf O O O O O O Hf O Hf Hf O Hf O Hf O O O O O Hf Hf Hf O O Hf O Hf O O O O Hf Hf O O O Hf O O O Hf O O Hf O O O Hf O O O O O O Hf O Hf O O O Hf O O Hf O O Hf O Ba Li Li O O Li O O Li Li Li O Ba", "tags": "1110100110100011111010010000001110010101011001001011010100111100100011102221121221221211112211121112121211212121221211222122212121112122121212211111111111111", "positions_angstrom": [[2.51, 5.838, 9.932], [9.503, 2.695, 15.345], [4.666, 0.121, 9.832], [3.048, 6.274, 8.486], [5.878, 5.892, 9.94], [3.704, 4.766, 6.021], [3.866, 1.414, 7.531], [5.356, 9.482, 10.757], [2.874, 1.116, 12.435], [5.513, 8.206, 5.406], [4.131, 4.15, 14.242], [8.765, 9.824, 6.339], [5.03, 0.634, 8.348], [2.208, 0.648, 5.582], [2.064, 10.365, 11.981], [4.446, 8.506, 11.658], [5.65, 7.156, 9.054], [6.206, 10.296, 11.882], [8.378, 1.63, 9.893], [8.962, 6.721, 6.53], [4.546, 7.944, 17.987], [8.94, 5.704, 7.81], [10.147, 10.12, 5.494], [6.104, 8.261, 15.075], [7.987, 1.631, 8.325], [7.657, 6.452, 5.559], [0.04, 3.918, 8.967], [5.44, 9.821, 7.456], [5.764, 9.775, 5.849], [8.961, 4.293, 8.606], [2.407, 9.04, 12.985], [10.084, 9.164, 11.447], [0.679, 1.347, 9.24], [3.611, 1.467, 5.931], [2.461, 5.691, 5.418], [3.831, 8.271, 13.161], [8.666, 0.412, 7.528], [8.44, 2.869, 10.973], [1.766, 6.825, 7.664], [0.936, 10.243, 9.193], [6.324, 6.992, 7.603], [8.221, 4.272, 10.048], [2.451, 4.65, 11.057], [6.371, 1.542, 8.398], [6.106, 6.777, 5.998], [8.535, 9.386, 11.848], [8.414, 3.063, 7.676], [5.112, 5.533, 5.595], [2.104, 9.926, 10.335], [1.471, 6.856, 6.056], [6.262, 8.496, 9.838], [10.183, 9.404, 9.822], [4.819, 0.511, 5.254], [1.385, 5.282, 12.051], [8.879, 8.308, 6.935], [3.901, 4.484, 11.724], [3.632, 4.993, 7.641], [3.628, 3.132, 5.608], [0.426, 10.325, 12.23], [10.053, 2.814, 11.295], [7.408, 9.813, 12.898], [3.57, 6.675, 13.3], [1.202, 9.896, 6.001], [1.726, 8.403, 5.521], [4.434, 5.256, 13.136], [1.096, 9.805, 7.605], [4.09, 7.516, 8.684], [7.354, 10.024, 5.522], [5.961, 5.511, 12.794], [2.05, 3.229, 10.43], [0.568, 2.77, 10.0], [10.402, 6.494, 5.788], [4.066, 8.916, 22.161], [9.323, 8.912, 22.173], [5.213, 0.163, 22.595], [3.091, 9.096, 18.466], [1.508, 3.66, 19.028], [0.287, 1.911, 20.777], [4.722, 8.887, 14.377], [5.539, 5.415, 20.776], [5.209, 3.666, 22.59], [0.978, 4.445, 14.934], [4.062, 5.413, 22.161], [8.069, 1.912, 20.59], [7.583, 1.933, 18.353], [1.404, 0.163, 21.059], [6.928, 3.713, 19.0], [0.766, 7.124, 16.899], [7.503, 5.451, 16.989], [8.534, 4.983, 18.528], [0.29, 8.913, 20.778], [8.064, 5.415, 20.59], [10.136, -0.247, 15.348], [1.81, 8.953, 16.865], [1.418, 0.105, 18.972], [1.399, 7.162, 21.055], [5.741, 6.456, 17.451], [2.521, 1.869, 18.33], [6.843, 8.891, 16.392], [2.773, 0.168, 22.534], [0.301, 5.8, 13.7], [-0.034, 7.158, 22.588], [2.728, 5.228, 18.382], [5.209, 7.164, 22.592], [7.059, 7.202, 18.881], [5.74, 6.738, 15.424], [8.027, 0.164, 22.552], [7.804, 9.019, 18.272], [4.064, 1.913, 22.163], [10.311, 5.401, 17.487], [2.812, 5.41, 20.572], [7.124, 8.469, 13.766], [1.4, 3.661, 21.056], [2.818, 8.924, 20.574], [2.429, 6.114, 16.621], [5.544, 8.916, 20.782], [0.257, -0.295, 17.251], [4.635, 5.032, 18.11], [2.769, 3.665, 22.53], [9.321, 1.909, 22.173], [0.284, 5.41, 20.773], [8.848, 0.393, 17.562], [8.024, 7.164, 22.547], [6.654, 3.664, 21.072], [-0.034, 3.66, 22.591], [9.701, 8.427, 17.785], [2.816, 1.911, 20.572], [7.276, 2.928, 12.024], [2.77, 7.165, 22.524], [8.999, 5.38, 13.416], [8.587, 1.031, 15.505], [0.98, 1.587, 17.009], [9.318, 5.41, 22.172], [7.58, 0.62, 13.787], [8.023, 3.663, 22.546], [8.073, 8.921, 20.591], [0.387, 3.507, 16.629], [-0.03, 0.16, 22.594], [1.759, 7.138, 18.896], [6.658, 0.165, 21.076], [9.247, 3.158, 18.048], [5.543, 1.914, 20.783], [6.654, 7.164, 21.073], [3.819, 0.414, 18.071], [7.86, 6.619, 11.574], [1.51, 7.035, 11.143], [5.818, 4.451, 11.076], [-0.025, 7.674, 11.876], [7.041, 1.95, 16.458], [3.124, 2.621, 13.479], [0.362, 7.345, 14.948], [2.621, 3.46, 16.986], [6.24, 1.578, 12.597], [2.888, 4.623, 15.535], [0.686, 9.102, 14.29], [6.792, 0.118, 18.976], [7.146, 4.216, 14.756]]}, "run_times": ["melt and quench of 2 cells with the learned potential PET-MAD, 64 runs (157 atoms): 1,957 to 4,808 s each on 4 vCPUs (AMD EPYC, Intel Xeon).", "r²SCAN relaxation, 126 runs (157 atoms): 85 to 944 s each on 16 vCPUs (AMD EPYC, Intel Xeon).", "HSE06 single point, 4 runs (157 atoms): 383 to 562 s each on 16 vCPUs (AMD EPYC)."]}